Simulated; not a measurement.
{"formula": "Mg6PdIn2", "space_group": "P-62m", "property": "electric field gradients and quadrupole couplings", "method": {"name": "r²SCAN", "program": "our DFT code", "known_error": "In our tests on 74 crystals, 83 quadrupole couplings of various elements lay typically 10% from the measured ones, and within 25% four times in five, though small ones can be far off."}, "notes": ["The gradients are for atoms at rest. Vzz is the tensor's principal value of largest size. A coupling is the size of eQVzz/h, for the isotope's tabulated quadrupole moment Q (Stone, IAEA, INDC(NDS)-0833, 2021). A site's number counts its element's sites in the structure's order.", "Spin–orbit coupling is left out, which can move the gradients at and beside In. In our tests it moved some heavy elements' by next to nothing, and Bi's in Bi₂Se₃ by over half.", "The gradient at Pd is what is left of large parts that cancel. In our repeats of gradients over 0.3 × 10²¹ V/m² that passed our other checks, our DFT code's and VASP's sizes differed by over a quarter at 3 of 36 sites of Pd and 12 of 55 of Pt."], "caution": "Some of these results are doubtful; see the notes after them.", "structure": {"cell": {"a": 8.068, "c": 3.365}, "sites": [["Mg", "3f", 0.3654, 0, 0], ["Mg", "3g", 0.741, 0, 0.5], ["Pd", "1a", 0, 0, 0], ["In", "2d", "1/3", "2/3", 0.5]], "relaxed_in": "r²SCAN", "starting_structure": "a calculated one from the Open Quantum Materials Database"}, "values": {"sites": {"Mg1": {"Vzz_1e21_V_per_m2": -0.43, "asymmetry": 0.75, "isotope": "25Mg", "quadrupole_coupling_size_MHz": 2.06, "highest_NQR_line_MHz": 0.569}, "Mg2": {"Vzz_1e21_V_per_m2": 0.52, "asymmetry": 0.49, "isotope": "25Mg", "quadrupole_coupling_size_MHz": 2.5, "highest_NQR_line_MHz": 0.719}, "Pd": {"Vzz_1e21_V_per_m2": 1.66, "asymmetry": 0.0, "isotope": "105Pd", "quadrupole_coupling_size_MHz": 26.5, "highest_NQR_line_MHz": 7.95}, "In": {"Vzz_1e21_V_per_m2": 12.4, "asymmetry": 0.0, "Vzz_axis": "along c (towards a neighbouring In)", "isotope": "115In", "quadrupole_coupling_size_MHz": 232, "highest_NQR_line_MHz": 38.7}}}, "ground_state": {"method": "r²SCAN", "program": "our DFT code", "energy_above_hull_meV_per_atom": 0, "magnetic_order": "none"}, "notes_on_the_results": {"notes": ["By Löwdin's projections, In's p orbital along the axis of Vzz holds 0.86 electrons, and the two across it 1.27 each on average. These counts move charge from anions to cations, so they compare only between sites with like neighbours, and to about 0.03 electron. In our tests such counts followed large changes of a gradient, but not always those of about 10%.", "At Mg1, Mg2 and Pd, a coarser mesh of k-points may change the gradient by up to a quarter, or by 0.04 × 10²¹ V/m² where it is small."]}, "run_times": {"this_property": ["Our DFT code, r²SCAN single point with electric field gradients (9 atoms, 2,400 k-points): 14 s on 16 vCPUs (AMD EPYC).", "Our DFT code, r²SCAN single point with electric field gradients (9 atoms, 1,216 k-points): 31 s on 4 vCPUs (AMD EPYC).", "Our DFT code, r²SCAN single point (9 atoms, 540 k-points): 22 s on 4 vCPUs (AMD EPYC).", "Together these used 7.3 vCPU-minutes."]}}